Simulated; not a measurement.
{"formula": "GdNiSb2", "space_group": "P4/nmm", "property": "surface energy and work function", "of": {"face": "(0 0 1)", "terminations": ["2 Sb, with Gd at 2.49 Å beneath it as cut", "Gd, with Sb at 1.00 Å beneath it as cut"]}, "method": {"name": "r²SCAN on a slab", "program": "dft", "known_error": "In our r²SCAN tests on four faces of Fe and Ni, work functions were 0.25 to 1.0 eV too low, and Fe's mean surface energy matched measurement; other magnets' are untested."}, "notes": ["The slab was started in the crystal's magnetic order, and no other was tried at the face.", "The surface stress is rough: in our test on one face of a metal, it went from 0.8 to 1.9 N/m with the mesh and the thickness.", "The moments are sizes, for each element's outermost atoms, however deep those lie. Each is within a sphere whose radius is about 0.4 of its atom's shortest bond, so a change in that bond at the face changes the value by that alone.", "The cut breaks 21.2 Gd–Sb (3.30 Å) bonds per nm², for the two new faces together.", "The slab's two sides differ, so its energy and stress are their means, and any pair of numbers is in the order of the terminations.", "The slab is bare and stoichiometric. A learned potential (PET-OMat, with Tb for Gd) chose its cut and starting positions, from which r²SCAN relaxed it, with its middle held. A reconstruction may have been missed, and no other thickness was tried.", "The values leave out spin–orbit coupling.", "The remaining notes are on the crystal's structure and ground state.", "r²SCAN can choose the wrong magnetic order in a metal."], "values": {"mean_surface_energy_J_per_m2": 0.87, "work_function_eV": [5.19, 2.67], "mean_tensile_surface_stress_averaged_over_directions_N_per_m": 0.8, "outer_atoms_move_out_from_slab_middle_A": [{"Sb": 0.03}, {"Gd": -0.38}], "moment_within_spheres_of_topmost_atoms_μB": [{"Gd": 7.11}, {"Gd": 7.08}], "their_moment_within_spheres_in_the_crystal_μB": [{"Gd": 7.1}, {"Gd": 7.1}]}, "structure": {"origin_choice": 2, "cell": {"a": 4.348, "c": 9.557}, "sites": [["Gd", "2c", 0.25, 0.25, 0.2396], ["Ni", "2a", 0.75, 0.25, 0], ["Sb", "2b", 0.75, 0.25, 0.5], ["Sb", "2c", 0.25, 0.25, 0.8646]], "relaxed_in": "r²SCAN", "starting_structure": "a calculated one from the Open Quantum Materials Database", "slab": {"atoms": 16, "thickness_A": 19.1, "surface_cell": {"a": 4.35, "b": 4.35, "gamma": 90.0}}}, "ground_state": {"method": "r²SCAN", "program": "dft", "energy_above_hull_meV_per_atom": 54, "magnetic_order": "antiferromagnetic"}, "notes_on_the_results": {"notes": ["Another cut of this face gives 0.8 J/m²."]}, "run_times": {"this_property": ["The learned potential PET-OMat, first guess at the structure, which DFT may not use (8 atoms): 8 s on 4 vCPUs (AMD EPYC).", "The learned potential PET-OMat, screening and relaxations of candidate slabs, 3 runs (at most 96 atoms): from 28 s (1 face) to 2.8 min (12 faces) on 16 vCPUs, summing to 3.9 min.", "r²SCAN relaxation in a fixed cell, 4 runs (spin-polarised, cell with vacuum): from 32 s (16 atoms, 81 k-points, 4 steps) to 3.6 min (32 atoms, 45 k-points, 5 steps) on 16 vCPUs (AMD EPYC), summing to 8.9 min.", "r²SCAN single point, 8 runs (spin-polarised): from 19 s (8 atoms, 1,183 k-points) to 2.9 min (32 atoms, 91 k-points, cell with vacuum) on 16 vCPUs (AMD EPYC), summing to 11 min.", "Together these used 6.4 vCPU-hours.", "These runs were for 4 cuts of its faces together."]}}